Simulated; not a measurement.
{"formula": "CaSbAsO6", "space_group": "P-31c", "property": "band gap", "method": {"name": "HSE06, without phonons or spin–orbit coupling, but for the values that name the coupling", "program": "dft"}, "notes": ["HSE06's band edges were sought on its k-mesh, at points where the ground state's bands lie at or near their edges, and where its own levels pointed to a narrower gap. So a place that symmetry doesn't fix is usually taken from those bands, and is only rough.", "The change that spin–orbit coupling makes to the gap is from HSE06 made self-consistent with it.", "Coordinates of k are in the reciprocal axes of the conventional cell."], "structure": {"cell": {"a": 5.058, "c": 10.092}, "sites": [["Ca", "2b", 0, 0, 0], ["Sb", "2c", "1/3", "2/3", 0.25], ["As", "2d", "2/3", "1/3", 0.25], ["O", "12i", 0.021, 0.3829, 0.6453]], "relaxed_in": "r²SCAN", "starting_structure": "a calculated one from the Alexandria database"}, "values": {"band_gap_eV": 5.09, "gap_type": "indirect", "valence_top_at": "near k = (0.34, 0.31, 0.48)", "conduction_bottom_at": "Γ", "least_direct_gap_eV": 5.23, "least_direct_gap_at": "Γ", "band_gap_with_spin_orbit_eV": 5.1, "least_direct_gap_with_spin_orbit_eV": 5.22}, "ground_state": {"method": "r²SCAN", "program": "dft", "energy_above_hull_meV_per_atom": 15, "band_gap_eV": 3.92, "band_gap_with_spin_orbit_eV": 3.93, "magnetic_order": "none"}, "notes_on_the_results": {"on_the_method": {"known_error": "In our tests on crystals other than halides to which it gave 4 to 6 eV, HSE06 missed 14 measured band gaps by 0.4 eV on average, nearly always too narrow, and 28 edges of absorption by as much, either way."}}, "run_times": {"this_property": ["HSE06 single point with band energies (18 atoms, 32 k-points, bands at 1 k-point): 26 s on 16 vCPUs (AMD EPYC).", "HSE06+SOC single point with band energies (18 atoms, 32 k-points, bands at 1 k-point): 1.7 min on 32 vCPUs (AMD EPYC).", "Together these used 62 vCPU-minutes."]}}